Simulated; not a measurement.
{"formula": "TlInSe2", "space_group": "I4/mcm", "property": "relaxed structure and ground state", "method": {"name": "AM05", "program": "VASP 6.6.1", "in_general": "The crystal is relaxed with density functional theory in VASP, a plane-wave PAW code, using AM05, a GGA functional, with spin. DFT starts from a learned potential's guess (PET-MAD or PET-OMat) where that lies near the starting structure, and from the starting structure too where the guess goes far. A few collinear magnetic orders are tried wherever a moment survives, and the relaxation keeps the starting symmetry unless such an order lowers it. All this is at 0 K, for perfectly ordered crystals, without zero-point energy, spin–orbit coupling, a Hubbard U or long-range dispersion forces. VASP gives the energies, forces and stresses, and our own optimiser moves the atoms and the cell, with the stress corrected for the finite cutoff.", "caveats": ["Spin–orbit coupling, which is left out, may narrow or close this gap. In our tests on 202 insulators with thallium, pooled over methods from PBE and r²SCAN to hybrids and G₀W₀, it took 0.15 eV off the gap in the median, and up to 1.0."]}, "structure": {"cell": {"a": 8.087, "c": 6.843}, "sites": [["Tl", "4a", 0, 0, 0.25], ["In", "4b", 0, 0.5, 0.25], ["Se", "8h", 0.1734, 0.6734, 0]], "relaxed_in": "AM05", "starting_structure": "a measured one from the Crystallography Open Database", "before_relaxation": {"space_group": "I4/mcm", "cell": {"a": 8.064, "c": 6.833}, "sites": [["Tl", "4a", 0, 0, 0.25], ["In", "4b", 0, 0.5, 0.25], ["Se", "8h", 0.174, 0.674, 0]]}}, "values": {"volume_Å3_per_atom": 27.97, "density_g_per_cm3": 7.08, "formation_energy_eV_per_atom": -0.5, "band_gap_eV": 0.54, "least_direct_gap_eV": 0.54, "magnetic_order": "none"}, "measured": ["Measured at an unlisted temperature: a = 8.064 Å and c = 6.833 Å (Banys et al., Materials Letters 9, 269, 1990; COD 1537727). The relaxed volume is 0.7% larger. In the measured cell, the relaxed fractional coordinates put every atom within 0.01 Å of its measured place."], "notes_on_the_results": {"notes": ["Relaxed TlInSe₂: space group I4/mcm, 8 atoms in the primitive cell, 27.97 Å³ per atom, 7.08 g/cm³", "Neighbours: Tl has 2 Tl at 3.42 Å and 8 Se at 3.45 Å [TlSe₈ square antiprism]. In has 4 Se at 2.62 Å [InSe₄ tetrahedron, angles 98 to 115°]. Se has 2 In at 2.62 Å (82° apart) and 4 Tl at 3.45 Å. The shortest In–In distance is 3.42 Å.", "Formation energy: −0.500 eV per atom, from hcp Tl (space group P6_3/mmc), tetragonal In (space group I4/mmm) and trigonal Se (space group P3_121).", "Magnetism: no moments survive from a start with parallel spins.", "Band gap (AM05): 0.54 eV, direct, at the zone-boundary point k = (1, 0, 0). Spin–orbit coupling, which is left out, may narrow or close this gap. In our tests on 202 insulators with thallium, pooled over methods from PBE and r²SCAN to hybrids and G₀W₀, it took 0.15 eV off the gap in the median, and up to 1.0. Here k is in the reciprocal axes of the conventional cell."]}, "run_times": {"this_calculation": ["VASP, AM05 single point (8 atoms, 3×3×3 k-mesh, spin-polarised, light settings): 50 s on 16 vCPUs (AMD EPYC).", "The learned potential PET-OMat, finite-difference Hessian to precondition DFT's relaxation, 2 runs (8 atoms): 9 to 10 s each on 4 vCPUs (AMD EPYC).", "VASP, AM05 relaxation, 2 runs (8 atoms, 3 steps): 62 s (3×3×3 k-mesh) and 1.8 min (5×5×5 k-mesh) on 16 vCPUs (AMD EPYC).", "VASP, AM05 single point with band energies (8 atoms, 5×5×5 k-mesh, bands at 64 k-points): 2.4 min on 16 vCPUs (AMD EPYC).", "Together these used 99 vCPU-minutes."]}}